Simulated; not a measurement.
{"formula": "Mg3Al2Si3O12", "space_group": "Ia-3d", "property": "infrared spectrum", "method": {"name": "r²SCAN, from the harmonic vibrations at Γ and the Born charges", "program": "dft", "known_error": "In our tests of r²SCAN on 200 measured infrared and Raman lines of 41 crystals, half of the frequencies were within 1.6% and nine in ten within 7%, soft ones worst, but no intensity was compared with a measurement."}, "notes": ["By symmetry, the optical modes are 3A1g + 8Eg + 14T2g, seen in Raman spectra alone; 17T1u, seen in infrared spectra alone; and 5A1u + 5A2g + 5A2u + 10Eu + 14T1g + 16T2u, seen in neither.", "Only a few kinds of bond are examined in naming a mode's motion, so it may also stretch others.", "The lines are at their harmonic, transverse frequencies. Stability away from Γ wasn't calculated. Intensities are areas, averaged over directions and for a mole of the formula as it's written. A relative one has the largest as 100, and is null where symmetry forbids the line. Only the main shares of the kinetic energy are given.", "The remaining notes are on the crystal's structure and ground state.", "The gap in r²SCAN is typically 20 to 30% too narrow, by our tests."], "caution": "Some of these results are doubtful; see the notes after them.", "values": {"infrared_active_lines": 17, "strongest_line_cm-1": 877, "its_intensity_km_per_mol": 3412, "total_intensity_km_per_mol": 14761, "highest_polar_longitudinal_frequency_cm-1": 1057, "lines": [{"frequency_cm-1": 120, "symmetry": "T2g", "relative_intensity": null, "raman_active": true, "kinetic_energy": "Mg 80%, O 18%"}, {"frequency_cm-1": 128, "symmetry": "T1u", "relative_intensity": 20, "raman_active": false, "kinetic_energy": "Mg 73%"}, {"frequency_cm-1": 131, "symmetry": "T2u", "relative_intensity": null, "raman_active": false, "kinetic_energy": "Mg 93%"}, {"frequency_cm-1": 140, "symmetry": "A2u", "relative_intensity": null, "raman_active": false, "kinetic_energy": "O 74%, Al 15%", "motion": "turns SiO₄ groups"}, {"frequency_cm-1": 140, "symmetry": "T1u", "relative_intensity": 0, "raman_active": false, "kinetic_energy": "O 58%, Si 18%"}, {"frequency_cm-1": 162, "symmetry": "T1g", "relative_intensity": null, "raman_active": false, "kinetic_energy": "Mg 91%"}, {"frequency_cm-1": 171, "symmetry": "T1g", "relative_intensity": null, "raman_active": false, "kinetic_energy": "Mg 63%, O 31%"}, {"frequency_cm-1": 179, "symmetry": "T2g", "relative_intensity": null, "raman_active": true, "kinetic_energy": "O 77%, Si 19%", "motion": "shifts SiO₄ groups"}, {"frequency_cm-1": 191, "symmetry": "T1u", "relative_intensity": 25, "raman_active": false, "kinetic_energy": "Mg 79%"}, {"frequency_cm-1": 202, "symmetry": "T1g", "relative_intensity": null, "raman_active": false, "kinetic_energy": "O 56%, Mg 30%"}, {"frequency_cm-1": 210, "symmetry": "T2u", "relative_intensity": null, "raman_active": false, "kinetic_energy": "Mg 46%, Al 24%, O 21%"}, {"frequency_cm-1": 210, "symmetry": "Eu", "relative_intensity": null, "raman_active": false, "kinetic_energy": "O 58%, Si 25%, Al 17%", "motion": "shifts SiO₄ groups"}, {"frequency_cm-1": 210, "symmetry": "T2g", "relative_intensity": null, "raman_active": true, "kinetic_energy": "O 64%, Mg 23%"}, {"frequency_cm-1": 210, "symmetry": "Eg", "relative_intensity": null, "raman_active": true, "kinetic_energy": "Mg 43%, O 33%, Si 24%"}, {"frequency_cm-1": 218, "symmetry": "T1u", "relative_intensity": 0, "raman_active": false, "kinetic_energy": "O 60%, Mg 24%"}, {"frequency_cm-1": 224, "symmetry": "T2u", "relative_intensity": null, "raman_active": false, "kinetic_energy": "O 47%, Si 21%, Mg 20%"}, {"frequency_cm-1": 237, "symmetry": "A2g", "relative_intensity": null, "raman_active": false, "kinetic_energy": "Mg 57%, O 24%, Si 18%"}, {"frequency_cm-1": 260, "symmetry": "T1u", "relative_intensity": 4, "raman_active": false, "kinetic_energy": "O 45%, Mg 31%, Si 20%"}, {"frequency_cm-1": 267, "symmetry": "T2u", "relative_intensity": null, "raman_active": false, "kinetic_energy": "O 82%", "motion": "turns SiO₄ groups"}, {"frequency_cm-1": 268, "symmetry": "T2g", "relative_intensity": null, "raman_active": true, "kinetic_energy": "Mg 82%, O 17%"}, {"frequency_cm-1": 280, "symmetry": "T1g", "relative_intensity": null, "raman_active": false, "kinetic_energy": "O 85%", "motion": "turns SiO₄ groups"}, {"frequency_cm-1": 290, "symmetry": "T2u", "relative_intensity": null, "raman_active": false, "kinetic_energy": "O 42%, Mg 23%, Si 21%"}, {"frequency_cm-1": 290, "symmetry": "T1g", "relative_intensity": null, "raman_active": false, "kinetic_energy": "O 64%, Si 33%", "motion": "shifts SiO₄ groups"}, {"frequency_cm-1": 299, "symmetry": "Eu", "relative_intensity": null, "raman_active": false, "kinetic_energy": "Mg 73%, Al 20%"}, {"frequency_cm-1": 310, "symmetry": "A2g", "relative_intensity": null, "raman_active": false, "kinetic_energy": "O 68%, Mg 27%"}, {"frequency_cm-1": 311, "symmetry": "A2u", "relative_intensity": null, "raman_active": false, "kinetic_energy": "Mg 84%, O 15%"}, {"frequency_cm-1": 311, "symmetry": "Eg", "relative_intensity": null, "raman_active": true, "kinetic_energy": "O 98%", "motion": "turns SiO₄ groups"}, {"frequency_cm-1": 313, "symmetry": "A1u", "relative_intensity": null, "raman_active": false, "kinetic_energy": "O 55%, Al 40%"}, {"frequency_cm-1": 322, "symmetry": "T2g", "relative_intensity": null, "raman_active": true, "kinetic_energy": "O 64%, Si 34%", "motion": "shifts SiO₄ groups"}, {"frequency_cm-1": 326, "symmetry": "T1g", "relative_intensity": null, "raman_active": false, "kinetic_energy": "Mg 86%"}, {"frequency_cm-1": 336, "symmetry": "T1u", "relative_intensity": 45, "raman_active": false, "kinetic_energy": "Mg 43%, O 38%"}, {"frequency_cm-1": 337, "symmetry": "T2u", "relative_intensity": null, "raman_active": false, "kinetic_energy": "O 57%, Al 27%"}, {"frequency_cm-1": 341, "symmetry": "Eg", "relative_intensity": null, "raman_active": true, "kinetic_energy": "O 59%, Mg 38%"}, {"frequency_cm-1": 345, "symmetry": "T2u", "relative_intensity": null, "raman_active": false, "kinetic_energy": "O 63%, Al 23%"}, {"frequency_cm-1": 345, "symmetry": "T1u", "relative_intensity": 1, "raman_active": false, "kinetic_energy": "O 74%", "motion": "turns SiO₄ groups"}, {"frequency_cm-1": 347, "symmetry": "T1g", "relative_intensity": null, "raman_active": false, "kinetic_energy": "O 82%", "motion": "turns SiO₄ groups"}, {"frequency_cm-1": 349, "symmetry": "Eu", "relative_intensity": null, "raman_active": false, "kinetic_energy": "O 67%, Al 28%"}, {"frequency_cm-1": 353, "symmetry": "T2g", "relative_intensity": null, "raman_active": true, "kinetic_energy": "O 73%, Si 25%", "motion": "shifts SiO₄ groups"}, {"frequency_cm-1": 364, "symmetry": "A1g", "relative_intensity": null, "raman_active": true, "kinetic_energy": "O 100%", "motion": "turns SiO₄ groups"}, {"frequency_cm-1": 375, "symmetry": "Eu", "relative_intensity": null, "raman_active": false, "kinetic_energy": "O 78%", "motion": "bends SiO₄ groups"}, {"frequency_cm-1": 376, "symmetry": "A1u", "relative_intensity": null, "raman_active": false, "kinetic_energy": "O 54%, Si 35%", "motion": "shifts SiO₄ groups"}, {"frequency_cm-1": 378, "symmetry": "Eg", "relative_intensity": null, "raman_active": true, "kinetic_energy": "O 84%"}, {"frequency_cm-1": 382, "symmetry": "T1g", "relative_intensity": null, "raman_active": false, "kinetic_energy": "O 87%", "motion": "turns SiO₄ groups"}, {"frequency_cm-1": 382, "symmetry": "T1u", "relative_intensity": 29, "raman_active": false, "kinetic_energy": "O 60%, Al 31%"}, {"frequency_cm-1": 385, "symmetry": "T2g", "relative_intensity": null, "raman_active": true, "kinetic_energy": "O 77%, Si 21%"}, {"frequency_cm-1": 394, "symmetry": "A2u", "relative_intensity": null, "raman_active": false, "kinetic_energy": "O 86%", "motion": "bends SiO₄ groups"}, {"frequency_cm-1": 404, "symmetry": "T2u", "relative_intensity": null, "raman_active": false, "kinetic_energy": "O 65%, Al 21%"}, {"frequency_cm-1": 422, "symmetry": "T1u", "relative_intensity": 4, "raman_active": false, "kinetic_energy": "Al 44%, O 37%, Si 17%"}, {"frequency_cm-1": 431, "symmetry": "Eu", "relative_intensity": null, "raman_active": false, "kinetic_energy": "O 50%, Al 46%"}, {"frequency_cm-1": 445, "symmetry": "A2g", "relative_intensity": null, "raman_active": false, "kinetic_energy": "O 80%", "motion": "bends SiO₄ groups"}, {"frequency_cm-1": 453, "symmetry": "T2u", "relative_intensity": null, "raman_active": false, "kinetic_energy": "O 60%, Al 36%"}, {"frequency_cm-1": 455, "symmetry": "T1u", "relative_intensity": 83, "raman_active": false, "kinetic_energy": "Al 59%, O 36%"}, {"frequency_cm-1": 466, "symmetry": "A1u", "relative_intensity": null, "raman_active": false, "kinetic_energy": "O 66%, Al 24%", "motion": "bends SiO₄ groups"}, {"frequency_cm-1": 476, "symmetry": "T1u", "relative_intensity": 16, "raman_active": false, "kinetic_energy": "O 87%", "motion": "bends SiO₄ groups"}, {"frequency_cm-1": 477, "symmetry": "T1g", "relative_intensity": null, "raman_active": false, "kinetic_energy": "O 92%", "motion": "bends SiO₄ groups"}, {"frequency_cm-1": 491, "symmetry": "T2g", "relative_intensity": null, "raman_active": true, "kinetic_energy": "O 89%", "motion": "bends SiO₄ groups"}, {"frequency_cm-1": 503, "symmetry": "T2u", "relative_intensity": null, "raman_active": false, "kinetic_energy": "O 75%, Al 24%"}, {"frequency_cm-1": 504, "symmetry": "T1g", "relative_intensity": null, "raman_active": false, "kinetic_energy": "O 76%, Si 24%", "motion": "bends SiO₄ groups"}, {"frequency_cm-1": 505, "symmetry": "Eu", "relative_intensity": null, "raman_active": false, "kinetic_energy": "O 54%, Al 38%", "motion": "stretches Al–O"}, {"frequency_cm-1": 512, "symmetry": "T2g", "relative_intensity": null, "raman_active": true, "kinetic_energy": "O 73%, Si 26%", "motion": "bends SiO₄ groups"}, {"frequency_cm-1": 517, "symmetry": "A2u", "relative_intensity": null, "raman_active": false, "kinetic_energy": "Al 70%, O 27%", "motion": "stretches Al–O"}, {"frequency_cm-1": 522, "symmetry": "Eg", "relative_intensity": null, "raman_active": true, "kinetic_energy": "O 98%", "motion": "bends SiO₄ groups"}, {"frequency_cm-1": 533, "symmetry": "T2u", "relative_intensity": null, "raman_active": false, "kinetic_energy": "Al 49%, O 39%", "motion": "stretches Al–O"}, {"frequency_cm-1": 539, "symmetry": "T1u", "relative_intensity": 5, "raman_active": false, "kinetic_energy": "O 44%, Al 36%, Si 20%", "motion": "stretches Al–O"}, {"frequency_cm-1": 554, "symmetry": "Eu", "relative_intensity": null, "raman_active": false, "kinetic_energy": "O 78%, Al 17%", "motion": "bends SiO₄ groups"}, {"frequency_cm-1": 561, "symmetry": "A1g", "relative_intensity": null, "raman_active": true, "kinetic_energy": "O 100%", "motion": "bends SiO₄ groups"}, {"frequency_cm-1": 576, "symmetry": "T1g", "relative_intensity": null, "raman_active": false, "kinetic_energy": "O 86%", "motion": "bends SiO₄ groups"}, {"frequency_cm-1": 582, "symmetry": "T1u", "relative_intensity": 15, "raman_active": false, "kinetic_energy": "O 46%, Al 38%", "motion": "stretches Al–O"}, {"frequency_cm-1": 583, "symmetry": "A2g", "relative_intensity": null, "raman_active": false, "kinetic_energy": "O 63%, Si 36%", "motion": "bends SiO₄ groups"}, {"frequency_cm-1": 598, "symmetry": "T2g", "relative_intensity": null, "raman_active": true, "kinetic_energy": "O 91%", "motion": "bends SiO₄ groups"}, {"frequency_cm-1": 629, "symmetry": "Eg", "relative_intensity": null, "raman_active": true, "kinetic_energy": "O 74%, Si 22%", "motion": "bends SiO₄ groups"}, {"frequency_cm-1": 635, "symmetry": "T2u", "relative_intensity": null, "raman_active": false, "kinetic_energy": "O 68%, Al 24%", "motion": "bends SiO₄ groups"}, {"frequency_cm-1": 646, "symmetry": "T2g", "relative_intensity": null, "raman_active": true, "kinetic_energy": "O 80%, Si 20%", "motion": "bends SiO₄ groups"}, {"frequency_cm-1": 647, "symmetry": "T2u", "relative_intensity": null, "raman_active": false, "kinetic_energy": "O 63%, Al 25%", "motion": "bends SiO₄ groups"}, {"frequency_cm-1": 659, "symmetry": "Eu", "relative_intensity": null, "raman_active": false, "kinetic_energy": "O 61%, Al 19%, Si 19%", "motion": "bends SiO₄ groups"}, {"frequency_cm-1": 669, "symmetry": "T1u", "relative_intensity": 0, "raman_active": false, "kinetic_energy": "O 60%, Si 18%, Al 17%", "motion": "bends SiO₄ groups"}, {"frequency_cm-1": 712, "symmetry": "A1u", "relative_intensity": null, "raman_active": false, "kinetic_energy": "O 67%, Al 24%", "motion": "bends SiO₄ groups"}, {"frequency_cm-1": 859, "symmetry": "T1g", "relative_intensity": null, "raman_active": false, "kinetic_energy": "O 63%, Si 37%", "motion": "stretches Si–O antisymmetrically"}, {"frequency_cm-1": 868, "symmetry": "Eg", "relative_intensity": null, "raman_active": true, "kinetic_energy": "O 100%", "motion": "stretches Si–O symmetrically"}, {"frequency_cm-1": 875, "symmetry": "T2g", "relative_intensity": null, "raman_active": true, "kinetic_energy": "O 58%, Si 42%", "motion": "stretches Si–O antisymmetrically"}, {"frequency_cm-1": 877, "symmetry": "T1u", "relative_intensity": 100, "raman_active": false, "kinetic_energy": "O 60%, Si 40%", "motion": "stretches Si–O antisymmetrically"}, {"frequency_cm-1": 878, "symmetry": "T2u", "relative_intensity": null, "raman_active": false, "kinetic_energy": "O 79%, Si 19%", "motion": "stretches Si–O"}, {"frequency_cm-1": 888, "symmetry": "T1g", "relative_intensity": null, "raman_active": false, "kinetic_energy": "O 94%", "motion": "stretches Si–O symmetrically"}, {"frequency_cm-1": 907, "symmetry": "T1u", "relative_intensity": 44, "raman_active": false, "kinetic_energy": "O 62%, Si 37%", "motion": "stretches Si–O antisymmetrically"}, {"frequency_cm-1": 907, "symmetry": "T2g", "relative_intensity": null, "raman_active": true, "kinetic_energy": "O 58%, Si 41%", "motion": "stretches Si–O antisymmetrically"}, {"frequency_cm-1": 911, "symmetry": "A2u", "relative_intensity": null, "raman_active": false, "kinetic_energy": "O 98%", "motion": "stretches Si–O symmetrically"}, {"frequency_cm-1": 912, "symmetry": "Eu", "relative_intensity": null, "raman_active": false, "kinetic_energy": "O 91%", "motion": "stretches Si–O symmetrically"}, {"frequency_cm-1": 917, "symmetry": "T2u", "relative_intensity": null, "raman_active": false, "kinetic_energy": "O 65%, Si 30%", "motion": "stretches Si–O"}, {"frequency_cm-1": 927, "symmetry": "A1g", "relative_intensity": null, "raman_active": true, "kinetic_energy": "O 100%", "motion": "stretches Si–O symmetrically"}, {"frequency_cm-1": 943, "symmetry": "Eu", "relative_intensity": null, "raman_active": false, "kinetic_energy": "O 56%, Si 44%", "motion": "stretches Si–O antisymmetrically"}, {"frequency_cm-1": 945, "symmetry": "Eg", "relative_intensity": null, "raman_active": true, "kinetic_energy": "O 54%, Si 46%", "motion": "stretches Si–O antisymmetrically"}, {"frequency_cm-1": 958, "symmetry": "T2u", "relative_intensity": null, "raman_active": false, "kinetic_energy": "O 70%, Si 29%", "motion": "stretches Si–O antisymmetrically"}, {"frequency_cm-1": 977, "symmetry": "T1g", "relative_intensity": null, "raman_active": false, "kinetic_energy": "O 68%, Si 31%", "motion": "stretches Si–O antisymmetrically"}, {"frequency_cm-1": 977, "symmetry": "T1u", "relative_intensity": 42, "raman_active": false, "kinetic_energy": "O 60%, Si 39%", "motion": "stretches Si–O antisymmetrically"}, {"frequency_cm-1": 1033, "symmetry": "A2g", "relative_intensity": null, "raman_active": false, "kinetic_energy": "O 65%, Si 35%", "motion": "stretches Si–O antisymmetrically"}, {"frequency_cm-1": 1049, "symmetry": "A1u", "relative_intensity": null, "raman_active": false, "kinetic_energy": "O 58%, Si 41%", "motion": "stretches Si–O antisymmetrically"}, {"frequency_cm-1": 1068, "symmetry": "T2g", "relative_intensity": null, "raman_active": true, "kinetic_energy": "O 62%, Si 37%", "motion": "stretches Si–O antisymmetrically"}]}, "structure": {"cell": {"a": 11.449}, "sites": [["Mg", "24c", 0.125, 0, 0.25], ["Al", "16a", 0, 0, 0], ["Si", "24d", 0.375, 0, 0.25], ["O", "96h", 0.033, 0.5506, 0.3467]], "relaxed_in": "r²SCAN", "starting_structure": "a measured one from the Crystallography Open Database"}, "ground_state": {"method": "r²SCAN", "program": "dft", "energy_above_hull_meV_per_atom": 17, "magnetic_order": "none"}, "notes_on_the_results": {"notes": ["The second strongest line, at 455 cm⁻¹, is 83% as strong as the strongest, so a small error could make them change places.", "The Born charges, as means over directions and each element's atoms, are 2.26 for Mg, 3.11 for Al, 3.08 for Si and −1.85 for O. A line's dipole needn't follow from the mean Born charges, since their principal values run from −2.39 to −1.56 for O. A flat surface's strongest phonon polariton, at which the permittivity is −1, lies at 1024 cm⁻¹, and most of its motion is that of lines of higher frequency than the one at 877 cm⁻¹."]}, "run_times": {"this_property": ["r²SCAN DFPT Γ-point phonons, permittivity and Born charges with their ground state (80 atoms, 3×3×3 k-mesh, further k-points of its own for the field's response): 2.5 min on 16 vCPUs (AMD EPYC)."]}}